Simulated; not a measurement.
{"subject": "A step of wet etching: the Hf–N bond of HfF₃–NHHf(OH)₃, attacked in water by HF with H₃O⁺, with 3 further water molecules", "context": "The cluster is a free molecule that stands for one site of the oxidised surface of a nitride of Hf, with no lattice to hold it. A metal starts with at most four neighbours here, fewer than it has in many solids, and so may react far more easily than its film. Its levels include its uptake of water, which is taken to be fast, so they aren't like for like with a nonmetal's. It can take up only the case's own few waters, which it shares with any second metal, so it may still have too few. The etchant is met in acidified HF. Clusters and etchants are crossed systematically, so this needn't be a workable etch, and one step's rate isn't a film's etch rate.", "cluster_smiles": "[OH][Hf]([OH])([OH])[NH:2][Hf:1]([F])([F])[F]", "etchant_smiles": "[FH:3].[OH3+]", "numbered_atoms": "1 is the centre, 2 leaves it, and 3 or an atom like it attacks. Protons on N, O, S and halogens are free to move, so the names are of the starting forms.", "total_charge": 1, "method": {"search": "A learned potential (OrbMol-v2), with a correction for the solvent that we fitted to DFT, searched at random for the complexes, intermediates and saddles, with protons passing directly or by way of the other molecules. It kept only paths on which the named etchant breaks the named bond, though a water may bind the centre too, and which leave the cluster's other bonds whole. So an attack by another of the molecules, on another bond or on a capping group may be faster. It also left out structures with a further bridge to a metal, which can be much lower. Most of that search ran on a quicker network that we taught to copy the potential, which then refined the lowest. A second search tried more of the waters on each metal, and other ways of sharing them and their protons, at the minima and saddles of the likelier paths, and a third did so again at those that then seemed to decide the barrier. DFT converged those that seemed clearly lower, and ωB97M-V chose among them. B3LYP-D4 binds each of a metal's ligands about 10 kJ/mol more weakly than ωB97M-V. That, and its liking for H₃O⁺, were then allowed for in choosing those forms, the paths and the side wells. All structures are closed shells, so no path by way of radicals, or of the solid's own electrons and holes, was searched.", "structures_and_vibrations": "B3LYP-D4 in PySCF, in a C-PCM continuum of water with SMD's radii (but at least 2 Å for metals), then converged the lowest candidates, followed each saddle downhill to both its ends by relaxations in short steps, and gave the vibrations, by differences of its forces. Its basis is def2-SVP on H to F, and def2-TZVP on heavier atoms without the main groups' f functions, with diffuse functions on N, chalcogens and halogens. Every structure, vibration and energy here is from DFT or beyond. ", "energies": "Final energies are single points by PySCF, in the def2-TZVPD basis with density fitting, in SMD's continuum of water at 25 °C, with SMD18's radii for Br and I and at least 2 Å for each metal. Elements past Kr have def2's scalar-relativistic core potentials, and there is no other relativity, no spin–orbit coupling and no counterpoise correction. The second continuum is C-PCM, with 1.2 times the van der Waals radii (1.32 Å for H, and at least 2.4 Å for metals) and no surface tensions. The values in a vacuum are on the same structures. There most ions with two or more negative charges don't bind their last electrons, which only the basis holds in. CCSD(T) is a composite estimate of its basis limit in a vacuum, with ωB97M-V's solvation energy added: Hartree–Fock in quadruple zeta, MP2's correlation extrapolated from triple and quadruple zeta (both by PySCF), and Psi4's DLPNO-CCSD(T) less its local MP2 in triple zeta, with its normal cut-offs, but for a tight one on pairs and looser ones on triples. The bases are jun-cc-pV(n+d)Z for H, B to F and Al to Cl, cc-pwCVnZ for the d block, and aug-cc-pwCVnZ less its highest diffuse shell for the heavier p block, with core potentials from Cu on. The d block's outer cores and the heavier p block's d shells are correlated, and other cores are frozen. On 14 small reactions of ours, the local approximation was 0.014 eV (0.6% of their mean size) from canonical CCSD(T) on average, and at most 0.04 eV (3%), and bound every complex a little too weakly.", "charges_and_bond_orders": "Charges, Wiberg's bond orders (both in intrinsic atomic orbitals) and frontier levels are ωB97M-V's in SMD. Atoms are numbered by their lines in that point's own structure, and angles are in degrees.", "free_energies": "A free energy adds to each method's energy the zero-point and thermal terms of a rigid rotor and harmonic oscillator, with Grimme's free-rotor entropy for soft modes, at 1 mol/L. Each state is the lowest arrangement that was found for it, with no symmetry number or entropy of conformers, so values are for one bond. Changes of conformer and of hydrogen bonds, the moves of protons away from an intermediate's centre or within the reactants' and products' complexes, and a metal's uptake of water are all taken to be fast.", "barriers_and_rates": "The barrier is the largest rise in free energy along the path, from the separate reactants, their complex, or any intermediate that is reached before that rise's top. B3LYP-D4, with estimated thermal terms, judges which minima off the path are so reached. But where such a minimum seemed deep enough to raise the barrier, and its way in lay within about 30 kJ/mol of that top, ωB97M-V at 25 °C settles it for all methods. Every method's barrier is along the path that is lowest by ωB97M-V, which needn't be its own lowest. Rates are Eyring's, with no tunnelling or recrossing. The continuum is that of pure water at 25 °C at every temperature, which is a rough stand-in for a hot or concentrated bath, and its own entropy is counted in the energy. Bringing molecules together costs a gas's entropy here, so a barrier from the separate reactants probably grows too fast with temperature, by roughly 15 kJ/mol in 100 K, and these rates give no reliable activation energy."}, "known_errors": "These calculations missed their check against measurements, in every method. On 31 measured rates of molecules in water, ωB97M-V's barriers are 13 kJ/mol (17%) off on average, which is over a hundredfold in rate. It orders 49 of 53 clearly different pairs of molecules' rates rightly, but its differences are about as far off as the measured ones are large. Against 19 etch rates of Si, Ge and their compounds, each taken as one site's barrier, it's 27 kJ/mol (30%) off, and orders only 16 of 21 clear pairs rightly, so it doesn't predict selectivities. Its 22 activation energies are 30 kJ/mol (51%) too low on average. No molecule tested an oxidation, fluoride's attack on Si, or any bond of Si or Ge but Si–O, and nothing tested HfO₂, ZrO₂, a low-k film or any III–V compound but AlN. For metals, ωB97M-V's barriers are 15 kJ/mol (29%) too low on average for eight exchanges on dissolved Al and Ga. Against nine etch rates of metals' oxides they are 44 (54%) too low, and order only 8 of 14 clear pairs rightly. In our own tests, three new searches in place of the one, with an earlier and less thorough way of following them up, moved 102 barriers by 4 kJ/mol (6%) on average, 13 of them by over 10, and by at most 26. Converging and vibrating the structures again in a triple-zeta basis on every atom moved 21 smaller cases' barriers by 1.2 kJ/mol (1.4%) on average, and by at most 4. The forces leave out the grid's response. Adding it, on a finer grid, moved 34 structures' free energies by 0.3 kJ/mol on average (0.4% of a typical barrier), and by at most 3.", "separate_reactants": {"about": "The zero of every level is the cluster alone at 1 mol/L, and the etchant together with its waters at 1 mol/L, each in the continuum. That leaves out the coming together of HF and H₃O⁺ from a dilute bath, whose free energy is +21 kJ/mol by ωB97M-V at 1 mol/L, from three waters round each. Its metal has taken up no more water there, so the other levels include any that it then binds.", "cluster": {"centre": "Hf6", "centre's_charge": 1.99, "centre's_neighbours": [{"atoms": "Hf6–N5", "group": "NH(Hf), which leaves", "length_ang": 2.016, "bond_order": 1.01, "charge": -1.08, "hydrogen_bonds_accepted": 0}, {"atoms": "Hf6–F7", "group": "F", "length_ang": 1.961, "bond_order": 0.72, "charge": -0.56, "hydrogen_bonds_accepted": 0, "angle_from_the_leaving_atom": 107}, {"atoms": "Hf6–F8", "group": "F", "length_ang": 1.953, "bond_order": 0.76, "charge": -0.55, "hydrogen_bonds_accepted": 0, "angle_from_the_leaving_atom": 108}, {"atoms": "Hf6–F9", "group": "F", "length_ang": 1.96, "bond_order": 0.73, "charge": -0.56, "hydrogen_bonds_accepted": 0, "angle_from_the_leaving_atom": 108}], "highest_filled_eV": -9.815, "lowest_empty_eV": 0.48, "imaginary_modes_counted_as_real_per_cm": ["20i"]}, "etchant_with_its_waters": {"molecules": "HF + H₃O⁺ + 3 H₂O", "highest_filled_eV": -12.274, "imaginary_modes_counted_as_real_per_cm": ["30i"]}}, "mechanism": "binding first: the metal takes a new group, beside its waters or in place of one, and the bond breaks afterwards", "lowest_path_found": [{"point": "the reactants' complex", "molecules": "Hf₂H₁₄NO₇F₃²⁺ + F⁻", "free_energy_at_25_C_kJ_per_mol": {"ωB97M-V": -233.4, "PBE0-D3(BJ)": -196.8, "r²SCAN-D4": -214.3, "LC-ωPBE-D3(BJ)": -233.8, "ωB97M-V in C-PCM": -265.2}, "energy_without_thermal_terms_by_ωB97M-V_kJ_per_mol": -320.2, "centre": "Hf6", "centre's_charge": 1.9, "centre's_neighbours": [{"atoms": "Hf6–N5", "group": "NH₂(Hf), which leaves", "length_ang": 2.277, "bond_order": 0.46, "charge": -0.98, "hydrogen_bonds_accepted": 0}, {"atoms": "Hf6–O1", "group": "OH₂", "length_ang": 2.236, "bond_order": 0.37, "charge": -0.72, "hydrogen_bonds_accepted": 1, "angle_from_the_leaving_atom": 83}, {"atoms": "Hf6–F7", "group": "F", "length_ang": 1.984, "bond_order": 0.7, "charge": -0.57, "hydrogen_bonds_accepted": 0, "angle_from_the_leaving_atom": 158}, {"atoms": "Hf6–F8", "group": "F", "length_ang": 1.975, "bond_order": 0.71, "charge": -0.56, "hydrogen_bonds_accepted": 0, "angle_from_the_leaving_atom": 97}, {"atoms": "Hf6–F9", "group": "F", "length_ang": 1.975, "bond_order": 0.72, "charge": -0.56, "hydrogen_bonds_accepted": 0, "angle_from_the_leaving_atom": 93}, {"atoms": "Hf6–O12", "group": "OH₂", "length_ang": 2.223, "bond_order": 0.4, "charge": -0.71, "hydrogen_bonds_accepted": 0, "angle_from_the_leaving_atom": 80}], "imaginary_modes_counted_as_real_per_cm": ["24i"]}, {"point": "saddle 1", "what": "Between the two ends of its descents, Hf6–F10 forms.", "unstable_mode_per_cm": "126i", "that_mode_mostly_changes": ["Hf6–F10"], "free_energy_at_25_C_kJ_per_mol": {"ωB97M-V": -204.5, "PBE0-D3(BJ)": -162.9, "r²SCAN-D4": -186.3, "LC-ωPBE-D3(BJ)": -199.2, "ωB97M-V in C-PCM": -239.4}, "energy_without_thermal_terms_by_ωB97M-V_kJ_per_mol": -304.2, "centre": "Hf6", "centre's_charge": 1.89, "centre's_neighbours": [{"atoms": "Hf6–N5", "group": "NH₂(Hf), which leaves", "length_ang": 2.268, "bond_order": 0.48, "charge": -0.96, "hydrogen_bonds_accepted": 0}, {"atoms": "Hf6–O1", "group": "OH₂", "length_ang": 2.227, "bond_order": 0.4, "charge": -0.71, "hydrogen_bonds_accepted": 0, "angle_from_the_leaving_atom": 118}, {"atoms": "Hf6–F7", "group": "F", "length_ang": 1.977, "bond_order": 0.72, "charge": -0.56, "hydrogen_bonds_accepted": 0, "angle_from_the_leaving_atom": 149}, {"atoms": "Hf6–F8", "group": "F", "length_ang": 1.986, "bond_order": 0.68, "charge": -0.58, "hydrogen_bonds_accepted": 0, "angle_from_the_leaving_atom": 85}, {"atoms": "Hf6–F9", "group": "F", "length_ang": 2.022, "bond_order": 0.58, "charge": -0.56, "hydrogen_bonds_accepted": 1, "angle_from_the_leaving_atom": 96}, {"atoms": "Hf6–F10", "group": "F", "length_ang": 2.998, "bond_order": 0.08, "charge": -0.68, "hydrogen_bonds_accepted": 2, "angle_from_the_leaving_atom": 66}, {"atoms": "Hf6–O12", "group": "OH₂", "length_ang": 2.214, "bond_order": 0.43, "charge": -0.69, "hydrogen_bonds_accepted": 0, "angle_from_the_leaving_atom": 75}]}, {"point": "intermediate 1", "what": "an intermediate with the bond whole, and a new group other than water on the metal", "molecules": "Hf₂H₁₂NO₆F₄⁺ + H₂O", "free_energy_at_25_C_kJ_per_mol": {"ωB97M-V": -271.5, "PBE0-D3(BJ)": -229.0, "r²SCAN-D4": -245.9, "LC-ωPBE-D3(BJ)": -266.6, "ωB97M-V in C-PCM": -313.7}, "energy_without_thermal_terms_by_ωB97M-V_kJ_per_mol": -363.3, "centre": "Hf6", "centre's_charge": 1.89, "centre's_neighbours": [{"atoms": "Hf6–N5", "group": "NH₂(Hf), which leaves", "length_ang": 2.315, "bond_order": 0.42, "charge": -0.98, "hydrogen_bonds_accepted": 0}, {"atoms": "Hf6–F7", "group": "F", "length_ang": 2.038, "bond_order": 0.56, "charge": -0.58, "hydrogen_bonds_accepted": 1, "angle_from_the_leaving_atom": 83}, {"atoms": "Hf6–F8", "group": "F", "length_ang": 1.978, "bond_order": 0.71, "charge": -0.57, "hydrogen_bonds_accepted": 0, "angle_from_the_leaving_atom": 91}, {"atoms": "Hf6–F9", "group": "F", "length_ang": 1.992, "bond_order": 0.66, "charge": -0.59, "hydrogen_bonds_accepted": 0, "angle_from_the_leaving_atom": 87}, {"atoms": "Hf6–F10", "group": "F", "length_ang": 1.995, "bond_order": 0.68, "charge": -0.58, "hydrogen_bonds_accepted": 0, "angle_from_the_leaving_atom": 173}, {"atoms": "Hf6–O12", "group": "OH₂", "length_ang": 2.252, "bond_order": 0.36, "charge": -0.72, "hydrogen_bonds_accepted": 0, "angle_from_the_leaving_atom": 89}]}, {"point": "saddle 2", "what": "Between the two ends of its descents, Hf6–N5 breaks.", "unstable_mode_per_cm": "86i", "that_mode_mostly_changes": ["N5–Hf6"], "free_energy_at_25_C_kJ_per_mol": {"ωB97M-V": -222.7, "PBE0-D3(BJ)": -174.4, "r²SCAN-D4": -200.1, "LC-ωPBE-D3(BJ)": -210.7, "ωB97M-V in C-PCM": -273.6}, "energy_without_thermal_terms_by_ωB97M-V_kJ_per_mol": -303.1, "centre": "Hf6", "centre's_charge": 1.89, "centre's_neighbours": [{"atoms": "Hf6–N5", "group": "NH₂(Hf), which leaves", "length_ang": 3.165, "bond_order": 0.11, "charge": -0.97, "hydrogen_bonds_accepted": 0}, {"atoms": "Hf6–O4", "group": "OH₂", "length_ang": 2.296, "bond_order": 0.34, "charge": -0.69, "hydrogen_bonds_accepted": 0, "angle_from_the_leaving_atom": 140}, {"atoms": "Hf6–F7", "group": "F", "length_ang": 2.028, "bond_order": 0.57, "charge": -0.57, "hydrogen_bonds_accepted": 1, "angle_from_the_leaving_atom": 84}, {"atoms": "Hf6–F8", "group": "F", "length_ang": 1.989, "bond_order": 0.67, "charge": -0.58, "hydrogen_bonds_accepted": 0, "angle_from_the_leaving_atom": 63}, {"atoms": "Hf6–F9", "group": "F", "length_ang": 1.985, "bond_order": 0.67, "charge": -0.59, "hydrogen_bonds_accepted": 0, "angle_from_the_leaving_atom": 79}, {"atoms": "Hf6–F10", "group": "F", "length_ang": 1.983, "bond_order": 0.7, "charge": -0.57, "hydrogen_bonds_accepted": 0, "angle_from_the_leaving_atom": 147}, {"atoms": "Hf6–O12", "group": "OH₂", "length_ang": 2.252, "bond_order": 0.36, "charge": -0.73, "hydrogen_bonds_accepted": 0, "angle_from_the_leaving_atom": 69}]}, {"point": "the products' complex", "molecules": "HfH₁₀NO₅⁺ + HfH₄O₂F₄", "free_energy_at_25_C_kJ_per_mol": {"ωB97M-V": -349.3, "PBE0-D3(BJ)": -308.6, "r²SCAN-D4": -331.2, "LC-ωPBE-D3(BJ)": -348.2, "ωB97M-V in C-PCM": -406.9}, "energy_without_thermal_terms_by_ωB97M-V_kJ_per_mol": -432.0, "centre": "Hf6", "centre's_charge": 1.9, "centre's_neighbours": [{"atoms": "Hf6–N5", "group": "NH₃(Hf), which leaves", "length_ang": 6.559, "bond_order": 0, "charge": -0.8, "hydrogen_bonds_accepted": 0}, {"atoms": "Hf6–F7", "group": "F", "length_ang": 2.038, "bond_order": 0.56, "charge": -0.57, "hydrogen_bonds_accepted": 1}, {"atoms": "Hf6–F8", "group": "F", "length_ang": 1.978, "bond_order": 0.7, "charge": -0.57, "hydrogen_bonds_accepted": 0}, {"atoms": "Hf6–F9", "group": "F", "length_ang": 1.99, "bond_order": 0.67, "charge": -0.59, "hydrogen_bonds_accepted": 0}, {"atoms": "Hf6–F10", "group": "F", "length_ang": 1.98, "bond_order": 0.7, "charge": -0.57, "hydrogen_bonds_accepted": 0}, {"atoms": "Hf6–O11", "group": "OH₂", "length_ang": 2.199, "bond_order": 0.42, "charge": -0.72, "hydrogen_bonds_accepted": 0}, {"atoms": "Hf6–O12", "group": "OH₂", "length_ang": 2.229, "bond_order": 0.39, "charge": -0.72, "hydrogen_bonds_accepted": 0}]}], "barrier": {"at_25_C_kJ_per_mol": {"ωB97M-V": 48.7, "PBE0-D3(BJ)": 54.6, "r²SCAN-D4": 45.7, "LC-ωPBE-D3(BJ)": 56.0, "ωB97M-V in C-PCM": 40.1}, "range_over_the_methods_kJ_per_mol": 15.9, "that_range_as_percent_of_ωB97M-V's_barrier": 33, "by_ωB97M-V_it_runs": "from intermediate 1 to saddle 2", "its_parts_by_ωB97M-V_kJ_per_mol": {"energy_in_a_vacuum": -13.2, "the_continuum": 73.4, "zero_point_energy": -8.7, "thermal_enthalpy": 2.3, "minus_T_times_entropy": -5.1}, "the_same_rise_by_the_structures'_B3LYP-D4_kJ_per_mol": 56.7}, "rates": [{"celsius": 25, "barrier_by_ωB97M-V_kJ_per_mol": 48.7, "log10_of_the_rate_per_second_with_1_mol_per_L_of_etchant_with_its_parts_together": {"ωB97M-V": 4.3, "PBE0-D3(BJ)": 3.2, "r²SCAN-D4": 4.8, "LC-ωPBE-D3(BJ)": 3.0, "ωB97M-V in C-PCM": 5.8}}, {"celsius": 80, "barrier_by_ωB97M-V_kJ_per_mol": 47.8, "log10_of_the_rate_per_second_with_1_mol_per_L_of_etchant_with_its_parts_together": {"ωB97M-V": 5.8, "PBE0-D3(BJ)": 4.9, "r²SCAN-D4": 6.2, "LC-ωPBE-D3(BJ)": 4.7, "ωB97M-V in C-PCM": 7.1}}], "net_reaction": {"about": "That bond's reaction with the neutral reagent, between separate molecules in the continuum with no explicit water, each at 1 mol/L but for water, which is pure. Against eight measured equilibria, ωB97M-V's net reactions are 28 kJ/mol (109%) too favourable for the four in which HF replaces a borate's OH, and 6 (47%) off on average for the rest. Against the NBS tables (Wagman et al., J. Phys. Chem. Ref. Data 11, Suppl. 2, 1982), ωB97M-V in SMD hydrates a lone HF 14 kJ/mol (43%) too weakly, and a water 4 kJ/mol (16%) too strongly, which by itself makes the side with HF too high.", "smiles": "F + [OH][Hf]([OH])([OH])[NH][Hf]([F])([F])[F] >> [F][Hf]([F])([F])[F] + [NH2][Hf]([OH])([OH])[OH]", "free_energy_at_25_C_kJ_per_mol": {"ωB97M-V": -99.7, "PBE0-D3(BJ)": -94.6, "r²SCAN-D4": -101.2, "LC-ωPBE-D3(BJ)": -103.4, "CCSD(T)": -96.3, "ωB97M-V in C-PCM": -91.0}, "energy_without_thermal_terms_by_ωB97M-V_kJ_per_mol": -88.9}, "other_saddles_or_held_points": {"about": "These are the structures' own B3LYP-D4 energies, with no thermal terms, above the reactants' complex. None is on the paths above.", "list": [{"between": ["intermediate 1", "a side reaction's product"], "is_a_saddle": true, "energy_kJ_per_mol": 48.6, "changing_bonds_ang": ["Hf–F 3.33", "F–H 1.30", "O–H 1.08"]}]}, "starts_in_the_search": 10539, "series": ["MF₃–NHM(OH)₃, in which what changes is the element M", "HfF₃–NHHf(OH)₃ with each etchant"], "structures_ang": {"the separate cluster": ["O 0.886 1.630 2.138", "Hf 0.074 0.050 1.242", "O 1.370 -1.406 0.851", "O -1.436 -0.748 2.262", "N -0.527 0.659 -0.649", "Hf -0.089 -0.251 -2.394", "F 1.864 -0.244 -2.573", "F -0.951 0.763 -3.823", "F -0.723 -2.101 -2.276", "H 0.662 1.990 3.008", "H 2.325 -1.301 0.741", "H -2.381 -0.569 2.154", "H -1.074 1.528 -0.682"], "the reactants' complex": ["O 0.435 2.281 0.526", "Hf -0.860 -1.240 -0.243", "O -2.849 -1.420 -1.298", "O -1.918 -0.309 1.458", "N 0.979 -0.650 0.884", "Hf 2.351 1.129 0.515", "F 3.110 2.715 -0.404", "F 2.524 1.675 2.405", "F 3.982 0.025 0.662", "F -1.134 1.867 2.296", "O -1.047 -3.064 0.338", "O 2.081 0.424 -1.577", "O -1.207 0.848 -1.050", "O 0.310 -1.427 -1.895", "H -0.245 2.144 1.345", "H -3.393 -0.648 -1.526", "H 0.498 3.234 0.349", "H 1.604 -1.463 0.806", "H -2.176 -0.879 2.200", "H 2.229 0.990 -2.350", "H 0.734 -0.607 1.880", "H -1.282 -3.973 0.550", "H 1.424 -0.309 -1.825", "H -3.458 -2.148 -1.088", "H -0.616 1.520 -0.620", "H -1.119 0.965 -2.010", "H -1.622 0.605 1.847", "H 0.666 -2.283 -2.177"], "saddle 1": ["O 1.815 2.525 2.174", "Hf -1.061 -1.181 -0.519", "O -3.232 -1.164 -1.117", "O -1.777 -0.187 1.323", "N 0.833 -0.842 0.598", "Hf 2.008 1.094 0.478", "F 3.480 2.132 -0.338", "F 3.275 0.181 1.706", "F 0.470 2.253 -0.138", "F -0.122 1.101 2.588", "O -1.305 -3.059 -0.149", "O 2.145 0.217 -1.550", "O -1.436 0.914 -1.324", "O 0.096 -1.268 -2.192", "H 0.978 2.120 2.586", "H -3.832 -1.883 -0.855", "H 2.515 2.511 2.848", "H 1.474 -1.587 0.300", "H -1.133 0.399 1.885", "H 1.396 -0.355 -1.925", "H 0.696 -0.997 1.603", "H -1.626 -3.964 -0.092", "H 2.548 0.722 -2.274", "H -3.762 -0.353 -1.188", "H -0.786 1.557 -0.941", "H -1.386 1.014 -2.288", "H -2.650 0.236 1.315", "H 0.381 -2.137 -2.514"], "intermediate 1": ["O -2.411 1.083 -1.367", "Hf -0.825 0.817 -0.297", "O -0.441 3.000 0.218", "O 0.414 1.429 -2.071", "N -0.542 -1.339 -0.708", "Hf -0.132 -3.038 0.810", "F 1.539 -1.944 1.214", "F 0.764 -4.121 -0.582", "F -1.968 -3.690 0.394", "F 0.195 -4.339 2.287", "O 2.931 1.720 -1.205", "O -1.064 -1.761 2.414", "O -1.621 0.628 1.548", "O 1.226 0.587 0.599", "H -3.103 1.219 -2.021", "H 0.230 3.500 -0.277", "H 0.064 2.009 -2.765", "H -1.350 -1.647 -1.262", "H 3.642 1.196 -1.608", "H 1.377 1.636 -1.939", "H 0.254 -1.393 -1.357", "H 3.313 2.599 -1.046", "H -1.783 -2.138 2.945", "H -0.330 3.236 1.154", "H -1.332 -0.818 2.163", "H -2.504 0.937 1.797", "H 1.473 -0.331 0.874", "H 1.984 0.963 0.088"], "saddle 2": ["O -2.498 1.961 -1.112", "Hf -0.673 1.434 -0.711", "O -0.029 3.635 -0.453", "O 0.837 -3.162 2.939", "N -0.675 -0.575 -1.240", "Hf 0.846 -2.528 0.733", "F 1.943 -0.878 1.164", "F 1.500 -2.433 -1.143", "F -0.725 -3.637 0.237", "F 2.185 -3.976 0.940", "O 0.127 1.952 -2.807", "O -0.705 -1.332 1.845", "O -0.819 1.163 1.304", "O 1.568 1.231 -0.368", "H -3.365 2.300 -1.352", "H -0.468 4.328 -0.973", "H 0.118 -2.917 3.544", "H -1.543 -1.091 -1.390", "H 0.125 2.878 -3.104", "H 1.191 -4.019 3.225", "H 0.055 -1.020 -1.797", "H -0.185 1.419 -3.557", "H -0.779 -0.325 1.677", "H 0.915 3.863 -0.429", "H -1.608 -1.686 1.842", "H -1.311 1.742 1.903", "H 1.811 0.471 0.219", "H 2.161 1.199 -1.136"], "the products' complex": ["O 0.008 -1.253 1.184", "Hf -1.503 -0.307 0.229", "O -2.984 0.598 -1.258", "O -2.972 -0.586 1.462", "N -2.123 -2.289 -0.891", "Hf 3.278 1.269 0.203", "F 1.939 1.324 -1.333", "F 4.684 0.269 -0.765", "F 4.218 1.316 1.956", "F 3.928 3.066 -0.315", "O 1.537 1.937 1.367", "O 2.482 -0.761 0.663", "O -0.193 -0.129 -1.593", "O -0.871 1.594 0.643", "H -0.099 -1.764 1.999", "H -3.927 0.365 -1.240", "H 1.561 1.972 2.335", "H -1.543 -2.545 -1.696", "H -3.785 -0.778 1.938", "H -2.743 0.728 -2.190", "H -2.078 -3.082 -0.243", "H -3.088 -2.249 -1.232", "H 2.871 -1.558 0.273", "H 0.553 1.821 1.075", "H 0.622 0.437 -1.521", "H 0.003 -0.832 -2.232", "H -1.282 2.402 0.303", "H 1.506 -0.965 0.879"]}, "run_times": ["search by a learned potential (OrbMol-v2) plus a model of solvation (28 atoms): 618 s on 32 vCPUs (AMD EPYC).", "convergence of saddles, with the descents to their ends, by B3LYP-D4 in C-PCM water, in PySCF, 4 runs (28 atoms): 505 to 2,538 s each on 16 vCPUs (AMD EPYC, Intel Xeon).", "relaxation of the lowest candidates by B3LYP-D4 in C-PCM water, in PySCF, 7 runs (28 atoms): 110 to 797 s each on 16 vCPUs (AMD EPYC, Intel Xeon).", "search by a learned potential (OrbMol-v2) plus a model of solvation, 7 runs (10 to 28 atoms): 53 to 1,639 s each on 16 vCPUs (AMD EPYC, Intel Xeon).", "vibrations by B3LYP-D4 in C-PCM water, in PySCF, 6 runs (28 atoms): 692 to 986 s each on 32 vCPUs (AMD EPYC, Intel Xeon).", "def2-TZVPD single points in PySCF, in four functionals in SMD water, and in ωB97M-V also in C-PCM and a vacuum, 9 runs (28 atoms): 789 to 1,659 s each on 8 vCPUs (AMD EPYC, Intel Xeon).", "relaxation of the lowest candidates by B3LYP-D4 in C-PCM water, in PySCF (13 atoms): 406 s on 8 vCPUs (AMD EPYC).", "vibrations by B3LYP-D4 in C-PCM water, in PySCF (13 atoms): 249 s on 16 vCPUs (AMD EPYC).", "relaxation of the lowest candidates by B3LYP-D4 in C-PCM water, in PySCF, 9 runs (2 to 15 atoms): 12 to 279 s each on 4 vCPUs (AMD EPYC, Intel Xeon).", "vibrations by B3LYP-D4 in C-PCM water, in PySCF, 5 runs (2 to 15 atoms): 7 to 311 s each on 4 vCPUs (AMD EPYC, Intel Xeon).", "search by a learned potential (OrbMol-v2) plus a model of solvation, 3 runs (2 to 10 atoms): 11 to 248 s each on 4 vCPUs (AMD EPYC).", "def2-TZVPD single points in PySCF, in four functionals in SMD water, and in ωB97M-V also in C-PCM and a vacuum, 6 runs (2 to 15 atoms): 11 to 465 s each on 4 vCPUs (AMD EPYC)."]}